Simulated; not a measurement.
{"material": "amorphous Er₀.₆Ga₀.₄O₁.₅ on GaN", "family": "amorphous insulators on GaN and silicon carbide", "design": {"channel": "GaN", "host": "Er", "guest": "Ga", "share": 0.4, "nitrogen": 0}, "what": "band alignment of amorphous Er₀.₆Ga₀.₄O₁.₅ on GaN(0001)", "method": "The line-up is the mean of 10 stacks in r²SCAN, and the insulator's edges are the median of 6 vibrating cells in dielectric-dependent PBE0. All were quenched with the learned potential PET-MAD. The channel's edges are HSE06's, with spin–orbit coupling. The code is our DFT code, but for the channel's lattice and spin–orbit shift and the permittivity, which are VASP's. The interfaces are abrupt, with no interlayer. A stack has a gap if r²SCAN gives it over 0.3 eV at its one k-point. The others are averaged in, and the barriers are unsound if they are the majority. The optical permittivity is from r²SCAN in VASP.", "check_against_measurements": {"summary": "Barriers for holes were compared with 18 photoemission values from three groups, mostly of simple oxides on GaN. A change of insulator within one group's values was 0.63 eV off, against 1.03 eV for predicting no change, but among the metal oxides alone it was hardly better than predicting no change. Barriers for electrons failed the same check (1.6 eV off, no better than no change), and oxynitrides, the interface's own dipole and the other properties are unchecked.", "properties": {"barrier for holes": {"bar": "missed, with an error in a change of 0.63 eV, where 0.5 was allowed and predicting no change gives 1.03", "least_change_taken_as_resolved": "0.65 eV"}}, "failed": {"barrier for electrons": "an error in a change of 1.63 eV, against a bar of 0.50 and 1.60 for predicting no change"}}, "known_limit": "Against 12 measured cases on GaN and SiC, ten of this method's conduction edges were within about 0.8 eV, as often high as low. MgO's was about 3 eV too low, and that of an oxide of Al and Ti 1.5 eV too high. So a change in the barrier for electrons between insulators was no better than predicting none. Where our DFT code holds a lanthanide's 4f shell in the core, it uses pslibrary's PAW files with an added f projector. That projector was set by agreement with VASP, so a repeat in VASP isn't wholly independent.", "caveats": ["The learned potential treated Er as Y. DFT has Er with its 4f shell in the core, so the edges leave out any 4f levels.", "By our own rule, a cell is partly crystallised if its cations' strongest Bragg peak is over half a perfect crystal's. Glassy ones have 0.15 to 0.4 of it, and some lie between.", "The hybrid's gaps of these glasses can miss those of real films by about 2 eV either way. Silica's is 9.9 eV against a measured 8.9 (Afanas'ev and Stesmans, 2000), and MgO's barriers on GaN are 2.3 eV for holes and 0.1 for electrons, against a measured 1.2 and 2.8 (Supardan and colleagues, 2019)."], "percent_of_stacks_with_a_gap": 100.0, "channel_gap_ev": 3.154, "values": {"electron_barrier_ev": 1.067, "hole_barrier_ev": 1.208, "insulator_gap_ev": 5.429, "density_g_cm3": 7.359, "optical_permittivity": 3.579}, "standard_errors_of_sampling": {"electron_barrier_ev": 0.121, "hole_barrier_ev": 0.11, "insulator_gap_ev": 0.075, "density_g_cm3": 0.062, "optical_permittivity": 0.024}, "partly_crystallised_but_counted_with_the_rest": {"stacks": "0 of 10", "cells_of_the_glass": "0 of 6"}, "definitions": "The barrier for holes is the channel's valence edge less the insulator's, and that for electrons is the insulator's conduction edge less the channel's. By our own rule, the glass's valence edge passes over one filled level for every 20 anions, which in oxides usually puts it 0.2 to 0.7 eV under the highest, and with nitrogen can put it further. Its conduction edge passes over up to as many empty levels that are spread over fewer than ten atoms.", "run_times": ["r²SCAN and HSE06 on the channel's crystal in our DFT code (4 atoms): 11 s on 16 vCPUs (Intel Xeon).", "melt, quench and vibrations of the glass with PET-MAD, 6 runs (105 atoms): 1,356 to 2,950 s each on 4 vCPUs (AMD EPYC, Intel Xeon).", "r²SCAN relaxation of the glass in our DFT code, 6 runs (105 atoms): 217 to 968 s each on 16 vCPUs (AMD EPYC).", "levels of the glass in our DFT code, once with HSE06 and twice with dielectric-dependent PBE0, 6 runs (105 atoms): 283 to 918 s each on 16 vCPUs (AMD EPYC, Intel Xeon).", "melt and quench of the insulator on the channel with PET-MAD, 10 runs (292 atoms): 757 to 2,540 s each on 16 vCPUs (AMD EPYC, Intel Xeon).", "r²SCAN relaxation of the stack in our DFT code, 10 runs (382 atoms): 482 to 837 s each on 16 vCPUs (AMD EPYC, Intel Xeon)."]}